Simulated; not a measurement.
{"formula": "Ta2MoFe", "space_group": "Fm-3m", "property": "magnetic moments under pressure", "method": {"name": "r²SCAN, from cells of slightly less and more volume with the shape and atoms relaxed, at 0 K", "program": "dft", "known_error": "In our tests of r²SCAN on three strongly magnetic metals, the net moment's fall with pressure was within 12% of the measured one in two of them, but three times too small in YFe₂, and in 29 crystals whose d ln m/d ln V was 1 or more, another meta-GGA found no magnetic order in half, and typically differed by a factor of two in the rest."}, "notes": ["The values leave out spin–orbit coupling.", "The remaining notes are on the crystal's structure and ground state.", "r²SCAN puts the magnetic metals Cr, Fe and Co too low in energy beside many of their compounds, so one that has been made can seem unstable, most of all where that element is among its competing phases.", "r²SCAN can give a metal moments that are too large, or that the real one lacks, and can choose the wrong order."], "values": {"log_moment_slope_with_log_volume": 4.44, "hydrostatic_bulk_modulus_GPa": 220}, "structure": {"cell": {"a": 6.275}, "sites": [["Ta", "8c", 0.25, 0.25, 0.25], ["Mo", "4a", 0, 0, 0], ["Fe", "4b", 0.5, 0.5, 0.5]], "relaxed_in": "r²SCAN", "starting_structure": "a calculated one from the Alexandria database"}, "ground_state": {"method": "r²SCAN", "program": "dft", "energy_above_hull_meV_per_atom": 56, "magnetic_order": "antiferromagnetic"}, "notes_on_the_results": {"notes": ["With 2% less and more volume (steps of 0.02 in ln V), and the shape and atoms relaxed, in the same magnetic order, the pressure changes by +4.59 and −4.21 GPa, which is a bulk modulus of 220 GPa.", "The integral of the spin density's size, which is 0.45 μB per atom, changes by −8.93% when squeezed and by +8.84% when stretched, so d ln m/d ln V is 4.44."]}, "run_times": {"this_property": ["r²SCAN relaxation in a fixed cell, 5 runs (8 atoms, 720 k-points, spin-polarised, 1 step): 14 to 36 s each on 16 vCPUs, summing to 1.8 min."]}}